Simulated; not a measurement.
{"formula": "MgCrP2O7", "space_group": "P-1", "property": "magnetic ordering temperature, exchange couplings and magnons", "method": {"name": "r²SCAN+U (U = 1 eV on Cr) fit to collinear orders' energies, with a classical Monte Carlo", "program": "The DFT code and UppASD 6.0.2", "known_error": "On oxides and fluorides with a U it was mostly too low, and came within a quarter of the measured ordering temperature for 7 of 9 in our first test but only 1 of 11 in a second, where it gave 0.1 to 2 times the measured one, and it was far too high for a ferromagnetic iodide."}, "notes": ["These values belong to the calculated collinear order, which may well not be the real one, and another order would have others.", "The couplings are from the energies of collinear orders, with the relaxed crystal held. 16 runs were made, in cells of up to 44 atoms. The k-meshes have 18 to 48 points.", "The Curie–Weiss temperature is much rougher than an ordering temperature, and can have the wrong sign where couplings compete.", "A coupling's neighbours are the number of such pairs that an atom of its first site has, on average.", "With the same couplings, quantum spins S would have mean-field and Curie–Weiss temperatures (S + 1)/S times as large as these classical ones.", "With a U the couplings and magnons may still be too strong. Classical spins order too low, which can hide that in the temperature.", "The remaining notes are on the crystal's structure and ground state.", "In our tests on oxides, the gap in r²SCAN with a U missed measured ones by 0.5 eV on average, and was about as often too wide as too narrow.", "r²SCAN+U can choose the wrong magnetic order, or give one to a crystal that really has none."], "structure": {"cell": {"a": 6.268, "b": 6.345, "c": 7.19, "alpha": 69.78, "beta": 74.92, "gamma": 81.34}, "sites": [["Mg", "2i", 0.0658, 0.2118, 0.3077], ["Cr", "2i", 0.3218, 0.409, 0.7234], ["P", "2i", 0.1691, 0.7107, 0.2659], ["P", "2i", 0.3877, 0.8635, 0.8201], ["O", "2i", 0.0094, 0.5575, 0.2537], ["O", "2i", 0.0551, 0.8694, 0.3852], ["O", "2i", 0.2462, 0.7183, 0.7716], ["O", "2i", 0.256, 0.8755, 0.0446], ["O", "2i", 0.3743, 0.1051, 0.6884], ["O", "2i", 0.3548, 0.564, 0.3537], ["O", "2i", 0.3825, 0.2387, 0.1619]], "relaxed_in": "r²SCAN+U (U = 1 eV on Cr)", "starting_structure": "a calculated one from the Materials Project"}, "values": {"neel_temperature_K": null, "mean_field_temperature_K": 19, "curie_weiss_temperature_K": -7.6, "model_keeps_the_order": null, "magnon_bandwidth_meV": null, "mean_spins_with_what_they_induce_μB": {"Cr": 4.0}, "chief_couplings": [{"pair": "Cr–Cr", "distance_Å": 3.34, "neighbours": 1, "spins": "opposed", "J_meV": -3.72}, {"pair": "Cr–Cr", "distance_Å": 5.54, "neighbours": 1, "spins": "opposed", "J_meV": 0.31}, {"pair": "Cr–Cr", "distance_Å": 5.54, "neighbours": 1, "spins": "opposed", "J_meV": -0.04}, {"pair": "Cr–Cr", "distance_Å": 5.88, "neighbours": 1, "spins": "opposed", "J_meV": 0.05}, {"pair": "Cr–Cr", "distance_Å": 6.27, "neighbours": 2, "spins": "parallel", "J_meV": 0.36}, {"pair": "Cr–Cr", "distance_Å": 6.35, "neighbours": 2, "spins": "parallel", "J_meV": 0.35}]}, "ground_state": {"method": "r²SCAN+U", "program": "dft", "energy_above_hull_meV_per_atom": 41, "magnetic_order": "antiferromagnetic"}, "notes_on_the_results": {"notes": ["They are fitted to E = −Σ J e·e over pairs of unit vectors, so a positive J favours parallel spins. There are 7 couplings, out to 6.3 Å, which take in those of longer bonds. Of the couplings, 1 is too small to tell from none, and taken as none. The fit misses the energies by 0.02 meV per spin, where those energies span 5.2 meV per spin.", "All of one atom's couplings add up to: Cr +4.84 meV. In such a sum each counts as positive where it favours this order. In the model, parallel spins lie 3.4 meV per spin above this order, with the structure held.", "Cooled in UppASD, the model ends in another collinear order, 0.01 meV per spin below this order. That gain is 0.5% of the cooled state's energy. In that state the Cr–Cr pairs at 5.54 Å that are opposed in this order have a mean cosine of 0.00, and the Cr–Cr pairs at 5.88 Å that are opposed in this order have a mean cosine of +1.00. The gain is under twice what the fit misses its own energies by, so it doesn't show which state is really lower.", "In a classical Monte Carlo (UppASD) the cooled state orders at 4.2 K, against 19 K in mean field. Since that state isn't the collinear order that was calculated, only the mean-field figure, which is nearly the same for both, is given as a value. In one direction the order has next to no stiffness, so the Monte Carlo's figure depends much on the shape of the sample that was simulated, and isn't given as a value.", "The remaining notes are on the crystal's structure and ground state.", "Another structure of this formula, one from the Materials Project in space group P-1 too but with its atoms arranged differently, lies 30 meV per atom below the crystal."]}, "run_times": {"this_property": ["r²SCAN+U single point, 16 runs (spin-polarised): from 12 s (22 atoms, 48 k-points) to 46 s (44 atoms, 18 k-points) on 16 vCPUs, summing to 5.3 min.", "UppASD, classical Heisenberg Monte Carlo temperature scan with the model's ground state (2 spins and 8 couplings per cell, supercells of some thousands of spins): 44 s on 16 vCPUs (AMD EPYC).", "Together these used 97 vCPU-minutes."]}}